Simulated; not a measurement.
{"formula": "C4H12N12Na2O6", "space_group": "C2/m", "property": "Seebeck coefficient against doping and temperature", "of": {"carriers": "holes"}, "method": {"name": "Boltzmann equation at a constant relaxation time, on HSE06's bands with spin–orbit coupling", "program": "The DFT code and BoltzTraP2 26.3.1", "known_error": "In our only tests with gaps over 1 eV in r²SCAN, on three oxides and TiCoSb, whose gaps reach 2.2 eV, it fell short of all 14 measured coefficients, typically by a third. Our tests had bands that were fitted to HSE06's levels at fewer k-points."}, "notes": ["Each mass is that of one parabolic band with as many holes and the same conductivity or Seebeck coefficient.", "While one sign of carrier conducts, the coefficient depends on how the relaxation time changes with energy, and not on its length. The second set of values has scattering in proportion to the density of states, which in doped crystals missed measurements by more, nearly always falling short, and sometimes had the wrong sign.", "The highest power factor is sought among the dopings of 10¹⁷ to 10²¹ per cm³ that give the coefficient the carriers' own sign, and leave the Fermi level within 0.5 eV of the gap.", "Doping only moves the Fermi level in the static crystal's bands, which is crude at 10²¹ per cm³. Phonon drag and polarons are left out, and whether the crystal can be so doped or so heated isn't calculated.", "The remaining notes are on the crystal's structure and ground state.", "The gap in r²SCAN+rVV10 is typically 20 to 30% too narrow, by our tests."], "caution": "Some of these results are doubtful; see the notes after them.", "values": {"net_doping_per_cm3": [1e+18, 1e+19, 1e+20, 1e+21], "seebeck_coefficient_microvolt_per_K": {"300 K": [706, 507, 308, 100], "600 K": [749, 551, 352, 151], "900 K": [777, 578, 380, 179]}, "seebeck_coefficient_with_scattering_by_density_of_states_microvolt_per_K": {"300 K": [691, 492, 293, null], "600 K": [738, 539, 341, 140], "900 K": [775, 576, 378, 180]}, "seebeck_coefficient_by_axis_microvolt_per_K": {"best conducting": {"300 K": [701, 502, 303, null], "600 K": [747, 549, 350, 150], "900 K": [778, 580, 381, 182]}, "second": {"300 K": [718, 519, 320, 117], "600 K": [753, 555, 356, 152], "900 K": [772, 574, 375, 172]}, "third": {"300 K": [null, null, null, null], "600 K": [null, null, null, null], "900 K": [null, null, null, null]}}, "conductivity_over_relaxation_time_1e18_per_ohm_m_s": {"300 K": [0.0076, 0.076, 0.75, 6.1], "600 K": [0.0043, 0.043, 0.43, 3.6], "900 K": [0.0029, 0.029, 0.29, 2.5]}, "conductivity_over_relaxation_time_by_axis_1e18_per_ohm_m_s": {"best conducting": {"300 K": [0.016, 0.16, 1.6, 13], "600 K": [0.009, 0.089, 0.88, 7.2], "900 K": [0.006, 0.06, 0.59, 5.2]}, "second": {"300 K": [0.0065, 0.065, 0.64, 5.6], "600 K": [0.004, 0.04, 0.4, 3.4], "900 K": [0.0027, 0.027, 0.27, 2.3]}, "third": {"300 K": [null, null, null, null], "600 K": [null, null, null, null], "900 K": [null, null, null, null]}}, "fermi_level_below_the_valence_band_top_eV": {"300 K": [-0.17, -0.11, -0.05, 0.03], "600 K": [-0.38, -0.26, -0.14, -0.01], "900 K": [-0.61, -0.43, -0.25, -0.06]}, "conductivity_mass_in_electron_masses": {"300 K": [3.7, 3.7, 3.8, 4.6], "600 K": [6.5, 6.5, 6.6, 7.9], "900 K": [9.7, 9.7, 9.8, 11]}, "seebeck_mass_in_electron_masses": {"300 K": [5.2, 5.2, 5.0, 3.6], "600 K": [3.6, 3.6, 3.6, 3.1], "900 K": [3.0, 3.0, 3.0, 2.7]}, "highest_power_factor_over_relaxation_time_1e10_W_per_m_K2_s": {"300 K": 9.7, "600 K": 8.9, "900 K": 8.2}, "doping_at_that_power_factor_per_cm3": {"300 K": 4e+20, "600 K": 6e+20, "900 K": 8e+20}, "seebeck_coefficient_at_that_power_factor_microvolt_per_K": {"300 K": 196, "600 K": 198, "900 K": 200}, "gap_of_these_bands_eV": 3.34}, "structure": {"cell": {"a": 6.698, "b": 14.141, "c": 7.087, "beta": 86.78}, "sites": [["Na", "4g", 0, 0.2484, 0], ["C", "4h", 0, 0.0907, 0.5], ["C", "4h", 0, 0.1929, 0.5], ["O", "4i", 0.3551, 0, 0.2473], ["O", "8j", 0.2537, 0.1326, 0.9742], ["N", "8j", 0.0239, 0.334, 0.589], ["N", "8j", 0.0412, 0.246, 0.6495], ["N", "8j", 0.0918, 0.046, 0.6383], ["H", "8j", 0.0843, 0.4436, 0.697], ["H", "8j", 0.2166, 0.1062, 0.8538], ["H", "8j", 0.2158, 0.4212, 0.9471]], "relaxed_in": "r²SCAN+rVV10", "starting_structure": "a calculated one from the Materials Cloud three-dimensional crystals database, as copied in the data set Massive Atomic Diversity"}, "ground_state": {"method": "r²SCAN+rVV10", "program": "dft", "energy_above_hull_meV_per_atom": 233, "magnetic_order": "none"}, "notes_on_the_results": {"notes": ["HSE06's levels were calculated at every k-point. A rough fit to them, from r²SCAN's bands, served only to choose the first of those k-points.", "The bands have a gap of 3.34 eV, against a gap of 2.07 eV in r²SCAN with spin–orbit coupling.", "Within 0.3 eV of their top, the valence bands have maxima at the zone-boundary point k = (0, 0, 0.5) (one valley), at the zone-boundary point k = (0, 1, 0) (one valley, 0.01 eV lower) and at a point near k = (0, 0.63, 0.4) (2 valleys, 0.16 eV lower). Here k is in the reciprocal axes of the conventional cell. Valleys with a barrier of under 15 meV between them count as one. Where two bands cross, the interpolation can make the crossing look like a valley.", "The sums count the calculated bands' states within 1.2 eV of the band edges, with BoltzTraP2's limit on the Fermi function's argument (fd._FD_XMAX) set to 60. For the second set, our script finds the mean squared velocity at each energy in bins of 0.005 meV, on up to eight randomly shifted k-meshes.", "BoltzTraP2 interpolated the bands from 87 k-points that symmetry leaves distinct, and misses further points near the edges by about 3 meV. As a check, the sums were repeated with those further points in the interpolation, with other random shifts. That changes the given tables of Seebeck coefficients and conductivities by 9% or less, with a coefficient's size taken as at least 86 μV/K and at most 500. Any that it changes by over 10%, or doesn't give, is null, as is an axis's coefficient wherever its conductivity is. So is any mass or power factor that rests on one, or itself changes by over 10%, or whose best doping isn't settled.", "The values without an axis are for grains of all orientations side by side. In so low a symmetry the axes are the conductivity's principal ones, which are found anew at each doping and temperature. It can conduct under 5% as well along the third as it does at best, so the coefficient there is of little use."]}, "run_times": {"this_property": ["r²SCAN single point (36 atoms, 36 k-points): 12 s on 4 vCPUs (AMD EPYC).", "r²SCAN single point (36 atoms, 135 k-points): 11 s on 16 vCPUs (AMD EPYC).", "r²SCAN single point with band energies, 2 runs (36 atoms, 36 k-points): 9 s (bands at 37 k-points) and 12 s (bands at 68 k-points) on 16 vCPUs (AMD EPYC).", "r²SCAN+SOC single point with band energies, 4 runs (36 atoms, 36 k-points): from 15 s (bands at 6 k-points) to 40 s (bands at 46 k-points) on 16 vCPUs (Intel Xeon), summing to 1.8 min.", "Gaussian-process model of a hybrid's correction to the bands, 4 runs: 1 to 2 s each on 4 vCPUs (AMD EPYC), summing to 5 s.", "HSE06+SOC single point with band energies, 3 runs (36 atoms, 12 k-points, light settings): from 2.4 min to 2.9 min (both of those: bands at 12 k-points) on 16 vCPUs (Intel Xeon), summing to 8.2 min.", "HSE06+SOC single point with band energies, 2 runs (36 atoms, 12 k-points, light settings): 15 min (bands at 31 k-points) and 22 min (bands at 102 k-points) on 16 vCPUs (Intel Xeon).", "BoltzTraP2, band interpolation and Boltzmann transport, 2 runs (36 atoms, 8 bands): 6 s (123 irreducible k-points) and 7 s (87 irreducible k-points) on 4 vCPUs (AMD EPYC).", "BoltzTraP2, band interpolation and search for valleys (36 atoms, 8 bands, 87 irreducible k-points): 1 s on 4 vCPUs (AMD EPYC).", "Together these used 13 vCPU-hours."]}}